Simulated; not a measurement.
{"formula": "ScNiSn2", "space_group": "Cmcm", "property": "electric field gradients and quadrupole couplings", "method": {"name": "r²SCAN", "program": "our DFT code", "known_error": "In our tests on 74 crystals, 83 quadrupole couplings of various elements lay typically 10% from the measured ones, and within 25% four times in five, though small ones can be far off."}, "notes": ["The gradients are for atoms at rest. Vzz is the tensor's principal value of largest size. A coupling is the size of eQVzz/h, for the isotope's tabulated quadrupole moment Q (Stone, IAEA, INDC(NDS)-0833, 2021). A site's number counts its element's sites in the structure's order.", "Spin–orbit coupling is left out, which can move the gradients at and beside Sn. In our tests it moved some heavy elements' by next to nothing, and Bi's in Bi₂Se₃ by over half.", "The gradient at Ni is less sure than the known error says. In our repeats of gradients over 0.3 × 10²¹ V/m² that passed our other checks, our DFT code's and VASP's sizes differed by over a quarter at 17 of 48 sites of Ni and 12 of 44 of Ir, against 4% of all others.", "The remaining notes are on the crystal's structure and ground state.", "r²SCAN puts grey tin, the reference for Sn, about 0.1 eV per atom too far below white tin, the metal (against the real difference in Mehl et al., arXiv:2010.07168). So a metal's formation energy can be about 0.1 eV too high for each Sn atom, as our fit to measured intermetallics also finds, with a wide scatter. That changes its energy above the hull only where elemental Sn is a competing phase."], "caution": "Some of these results are doubtful; see the notes after them.", "structure": {"cell": {"a": 4.117, "b": 18.968, "c": 4.238}, "sites": [["Sc", "4c", 0, 0.1116, 0.25], ["Ni", "4c", 0, 0.3268, 0.25], ["Sn", "4c", 0, 0.4531, 0.25], ["Sn", "4c", 0, 0.7479, 0.25]], "relaxed_in": "r²SCAN", "starting_structure": "a guess, made by putting other elements into a known structure and scaling its cell"}, "values": {"sites": {"Sc": {"Vzz_1e21_V_per_m2": 2.44, "asymmetry": 0.36, "Vzz_axis": "along b", "isotope": "45Sc", "quadrupole_coupling_size_MHz": 13.0, "highest_NQR_line_MHz": 2.74}, "Ni": {"Vzz_1e21_V_per_m2": 1.49, "asymmetry": 0.53, "isotope": "61Ni", "quadrupole_coupling_size_MHz": 5.82, "highest_NQR_line_MHz": 3.04}, "Sn1": {"Vzz_1e21_V_per_m2": -5.29, "asymmetry": 0.99}, "Sn2": {"Vzz_1e21_V_per_m2": -11.3, "asymmetry": 0.14}}}, "ground_state": {"method": "r²SCAN", "program": "our DFT code", "energy_above_hull_meV_per_atom": 173, "magnetic_order": "none"}, "notes_on_the_results": {"notes": ["At Ni, Sn1 and Sn2, a coarser mesh of k-points may change the gradient by up to a quarter, or by 0.04 × 10²¹ V/m² where it is small.", "Where the asymmetry is near 1, Vzz's sign and axis say little."]}, "run_times": {"this_property": ["Our DFT code, r²SCAN single point with electric field gradients, 2 runs (8 atoms): 24 s (1,296 k-points) and 47 s (2,520 k-points) on 16 vCPUs (Intel Xeon)."]}}